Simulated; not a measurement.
{"formula": "Y11Mg9Ag4", "space_group": "Cmmm", "property": "Bader charges", "method": {"name": "r²SCAN, with Bader's analysis of the density", "program": "our DFT code", "known_error": "In our tests on over 100 crystals, our DFT code's and VASP's mean charges of an element differed by 0.01 e in the median, and by about 0.3 e at most, in perchlorates, where our DFT code's match a calculation with all the electrons."}, "notes": ["Sites are numbered by element in the order of the structure's list, and are given only where an element's atoms differ by 0.05 e or more.", "A Bader charge is not an oxidation state: in a salt it's usually smaller, and in an alloy it also counts how the atoms share the space.", "Our own script averages the atoms' charges, and gives any maximum of the density on a bond between two like atoms of a non-metal or metalloid to those atoms.", "Electrons between the atoms, as in an electride, count as an atom's unless the density has a maximum there."], "caution": "The crystal's structure or ground state is in some doubt; see the notes after the results.", "structure": {"cell": {"a": 15.007, "b": 22.681, "c": 3.717}, "sites": [["Y", "2a", 0, 0, 0], ["Y", "4g", 0.2955, 0, 0], ["Y", "4i", 0, 0.159, 0], ["Y", "4i", 0, 0.365, 0], ["Y", "8p", 0.2428, 0.1712, 0], ["Mg", "2c", 0.5, 0, 0.5], ["Mg", "8q", 0.1066, 0.2597, 0.5], ["Mg", "8q", 0.1408, 0.0731, 0.5], ["Ag", "8q", 0.1485, 0.4015, 0.5]], "relaxed_in": "r²SCAN", "starting_structure": "a calculated one from the Alexandria database"}, "values": {"mean_charges_e": {"Y": 1.2, "Mg": -0.33, "Ag": -2.58}, "charges_of_unlike_sites_e": {"Y1": 0.87, "Y2": 1.48, "Y3": 0.98, "Y4": 1.48, "Y5": 1.13, "Mg1": 1.0, "Mg2": -0.51, "Mg3": -0.47}, "mean_basin_volumes_Å3": {"Y": 21.8, "Mg": 25.9, "Ag": 39.9}}, "ground_state": {"method": "r²SCAN", "program": "our DFT code", "energy_above_hull_meV_per_atom": 8, "magnetic_order": "antiferromagnetic", "kind_of_order_is_decided_in_this_method": false}, "notes_on_the_results": {"notes": ["The remaining notes are on the crystal's structure and ground state.", "The magnetic order is undecided, since the lowest states are too close to rank with confidence. DFT often gives a metal weak moments that the real one lacks, so this one's may not be real."]}, "run_times": {"this_property": ["Our DFT code, r²SCAN single point with Bader charges, 2 runs (48 atoms, 88 k-points, spin-polarised): 9.3 to 25 min each on 16 vCPUs (Intel Xeon)."]}}